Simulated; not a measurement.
{"formula": "Fr2ZnBr4", "space_group": "P2_1/m", "property": "electric field gradients and quadrupole couplings", "method": {"name": "r²SCAN+rVV10", "program": "dft", "known_error": "In our tests on 74 crystals, 83 quadrupole couplings of various elements lay typically 10% from the measured ones, and within 25% four times in five, though small ones can be far off."}, "notes": ["The gradients are for atoms at rest. Vzz is the tensor's principal value of largest size. A coupling is the size of eQVzz/h, for the isotope's tabulated quadrupole moment Q (Stone, IAEA, INDC(NDS)-0833, 2021). A site's number counts its element's sites in the structure's order.", "We haven't compared a gradient at Fr1 and Fr2 with measurement, so the known error doesn't cover it.", "The values leave out spin–orbit coupling.", "The remaining notes are on the crystal's structure and ground state.", "Nearly all the compounds of Fr from which the hull is built are copies of like elements' compounds, so a missing competing phase is likelier than usual.", "The gap of a halide in r²SCAN+rVV10 is typically 25 to 35% too narrow, by our tests.", "With spin–orbit coupling a gap in r²SCAN+rVV10 is usually too narrow, so it needn't be nearer the real one than the gap without."], "caution": "The crystal's structure or ground state is in some doubt; see the notes after the results.", "values": {"sites": {"Fr1": {"Vzz_1e21_V_per_m2": -4.89, "asymmetry": 0.61}, "Fr2": {"Vzz_1e21_V_per_m2": -10.9, "asymmetry": 0.71}, "Zn": {"Vzz_1e21_V_per_m2": 1.61, "asymmetry": 0.08, "isotope": "67Zn", "quadrupole_coupling_size_MHz": 4.74, "highest_NQR_line_MHz": 1.42}, "Br1": {"Vzz_1e21_V_per_m2": 20.3, "asymmetry": 0.06, "Vzz_axis": "towards a neighbouring Zn", "isotope": "79Br", "quadrupole_coupling_size_MHz": 152, "highest_NQR_line_MHz": 75.9}, "Br2": {"Vzz_1e21_V_per_m2": 23.4, "asymmetry": 0.2, "Vzz_axis": "towards a neighbouring Zn", "isotope": "79Br", "quadrupole_coupling_size_MHz": 174, "highest_NQR_line_MHz": 87.8}, "Br3": {"Vzz_1e21_V_per_m2": 21.5, "asymmetry": 0.02, "Vzz_axis": "towards a neighbouring Zn", "isotope": "79Br", "quadrupole_coupling_size_MHz": 160, "highest_NQR_line_MHz": 80.2}}}, "structure": {"cell": {"a": 7.249, "b": 7.601, "c": 10.384, "beta": 110.45}, "sites": [["Fr", "2e", 0.1492, 0.25, 0.3926], ["Fr", "2e", 0.3001, 0.25, 0.9712], ["Zn", "2e", 0.6595, 0.25, 0.7645], ["Br", "2e", 0.8263, 0.25, 0.0154], ["Br", "2e", 0.8942, 0.25, 0.6495], ["Br", "4f", 0.4523, 0.5053, 0.7053]], "relaxed_in": "r²SCAN+rVV10", "starting_structure": "a guess, made by putting other elements into another crystal's structure, with its cell estimated from like compounds, by learned potentials and a fit to DFT's volumes"}, "ground_state": {"method": "r²SCAN+rVV10", "program": "dft", "energy_above_hull_meV_per_atom": 8, "magnetic_order": "none"}, "notes_on_the_results": {"notes": ["By Löwdin's projections, Br1's p orbital along the axis of Vzz holds 1.81 electrons, and the two across it 1.95 each on average; Br2's p orbital along the axis of Vzz holds 1.79 electrons, and the two across it 1.95 each on average; Br3's p orbital along the axis of Vzz holds 1.79 electrons, and the two across it 1.95 each on average. These counts move charge from anions to cations, so they compare only between sites with like neighbours, and to about 0.03 electron. In our tests an imbalance of under 0.2 electron followed the gradient poorly.", "The remaining notes are on the crystal's structure and ground state.", "The crystal lies 8 meV per atom above another structure of this formula, one built by analogy with a form of Rb₂ZnBr₄, in space group Pnma."]}, "run_times": {"this_property": ["r²SCAN+rVV10 single point with electric field gradients (14 atoms, 72 k-points): 11 s on 16 vCPUs (AMD EPYC).", "r²SCAN+rVV10 single point (14 atoms, 72 k-points): 42 s on 16 vCPUs (Intel Xeon).", "Together these used 14 vCPU-minutes."]}}